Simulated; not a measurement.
{"fragment": "CH3C(N)NC", "formula": "C3H3N2", "face": "Ir(111)", "about": "Part of a network of reactions for the thermal atomic layer deposition of Ir on itself. The slab was cut from the crystal at rev-vdW-DF2's lattice (a = 3.859 Å), and is 11.1 Å thick, with its lowest 67% of atoms held. In rev-vdW-DF2's tests of this slab with Cl, CO and an adatom, a finer k-mesh than the energies' moved an energy of adsorption by up to 0.02 eV (1.0%), a wider cell (where the site was the same) by 0.05 eV (2.3%), and more held layers by 0.06 eV (2.9%), where the percentages are of those energies' mean size.", "method": "Plane-wave PAW DFT. rev-vdW-DF2 made the structures and vibrations, from starts that learned potentials proposed, and r²SCAN+rVV10, optB88-vdW and RPBE are single points on those structures. optB88-vdW is close kin to rev-vdW-DF2, so their agreement shows little, and RPBE has no dispersion, so it binds large fragments too weakly. A star marks what is adsorbed. Each fragment is alone in its cell on a clean face, where a film that grows is crowded and rough. Energies are electronic, with no zero-point energy unless they say so. The slab is Ir96, with its lowest 64 atoms held, in a cell of 1.03 nm² by 30 Å, with a dipole correction. Its k-mesh is 2×2 shifted for structures and 3×3 shifted for energies, which are extrapolated from a Gaussian smearing of 0.2 eV. Each energy had a search for lower electronic states. rev-vdW-DF2's also tested for a magnet, and the other methods have spin only where it found one. Free molecules and solids were relaxed in rev-vdW-DF2 too, in cells and meshes of their own, and each method has one cutoff for them and the slab. Atoms count as bonded within 1.22 times the sum of their covalent radii plus 0.1 Å, and hollows of different stacking aren't told apart. Wavenumbers are with the slab held still, so by the reduced mass the stretch of a bond to one of its atoms is too low, by up to about half where that atom is much the lighter.", "search": "The learned potential PET-MAD relaxed 112 starts, which were made by docking it at random sites. It then tried 96 changes to the lowest. Another learned potential relaxed 144 more starts. DFT relaxed 5 of the proposed structures.", "known_errors": ["Against 9 binding energies of H, O and small molecules on Ru, Rh and Ir, derived from measurements, the mean absolute error was 0.33 eV (29% of the mean size) in rev-vdW-DF2, 0.49 (43%) in r²SCAN+rVV10, 0.33 (29%) in optB88-vdW and 0.29 (25%) in RPBE. In rev-vdW-DF2, all of them were too strong. RPBE's error is mostly that of NH₃ and two alkanes, which it binds too weakly or not at all. In rev-vdW-DF2, 7 differences between them of over 0.2 eV (0.61 on average) were 25% off, and 100% had the right sign. So rev-vdW-DF2 missed our pass mark (0.2 eV and 25%, with differences under 50% off and 85% right in sign). Trends between faces are barely tested. No measured case had a halogen, a precursor or a large ligand, or was on Mo or a compound.", "A random 75 early fragments were searched again, about three times as hard and from another seed. In rev-vdW-DF2 that found a state over 0.1 eV lower (3% of a mean formation energy) in 6 of them, by at most 0.8 eV. The larger ones among them had had about 50 to 65 starts on PET-MAD, where later ones have 112."], "first_starts_that_became_something_else_on_PET-MAD": {"CH3CN* + CN*": 1}, "formation_energy_eV": {"reaction": "3 CH4(g) + 2 NH3(g) → CH3C(N)NC* + 7.5 H2(g)", "rev-vdW-DF2": 3.94, "r²SCAN+rVV10": 4.42, "optB88-vdW": 3.96, "RPBE": 5.54, "range": "1.60 eV, 36% of their mean size (0.48 eV without RPBE)", "signs": "agree"}, "in_rev-vdW-DF2": {"bonded": "C to 3 Ir; N to 3 Ir", "bonds_to_the_slab_Å": {"C1–Ir(s)": [2.05, 2.06, 2.08], "N8–Ir(s)": [2.02, 2.1, 2.11]}, "own_bonds_Å": {"C1–N2": 1.35, "N2–C3": 1.32, "C3–C4": 1.49, "C4–H5": 1.09, "C4–H6": 1.1, "C4–H7": 1.1, "C3–N8": 1.41}, "bader_charge_e": -0.79, "bader_charges_e": {"C1": 0.12, "N2": -1.07, "C3": 0.94, "C4": 0.04, "H5": 0.05, "H6": 0.04, "H7": 0.05, "N8": -0.96}, "work_function_eV": {"clean": 5.75, "with_it": 5.19}, "d_band_centre_of_the_bonded_atoms_when_clean_eV": -2.13, "largest_move_of_a_slab_atom_Å": 0.18, "wavenumbers_cm-1": "72 99 150 229 285 316 373 406 501 578 596 671 883 952 1006 1143 1184 1351 1395 1415 1453 2950 2998 3069", "poses_and_their_eV_above_it_on_the_structures_mesh": [["C to 3 Ir; N to 3 Ir", 0.0], ["C to 3 Ir; N to 3 Ir", 0.06], ["C to 1 Ir; N to 3 Ir", 0.33], ["C to 3 Ir; N to 1 Ir", 0.41], ["C to 3 Ir; N to 1 Ir (×2)", 0.48]], "structure_Å": "C1 0.00 0.00 1.39; N2 -0.42 -0.42 2.60; C3 -1.08 -1.56 2.61; C4 -1.72 -2.14 3.82; H5 -1.57 -1.48 4.68; H6 -1.29 -3.13 4.03; H7 -2.79 -2.29 3.64; N8 -1.21 -2.24 1.38; Ir(s) 0.13 -1.56 0.02; Ir(s) -1.30 0.89 0.07; Ir(s) 1.45 0.82 0.18; Ir(s) -1.28 -3.92 0.12; Ir(s) -2.70 -1.52 0.07"}, "run_times": ["a search for a fragment's poses with the learned potential PET-MAD (104 atoms): 560 s on 16 vCPUs (AMD EPYC).", "relaxations with a learned potential, and not DFT (104 atoms): 25 s on one shared H100.", "rev-vdW-DF2 relaxation of a slab, 6 runs (96 to 104 atoms): 58 to 1,443 s each on 16 vCPUs (AMD EPYC, Intel Xeon).", "rev-vdW-DF2 single point on a slab, with a search for lower electronic states, 3 runs (96 to 104 atoms): 37 to 1,071 s each on 16 vCPUs (AMD EPYC, Intel Xeon).", "r²SCAN+rVV10 single point on a slab, with a search for lower electronic states, 2 runs (96 to 104 atoms): 276 to 943 s each on 16 vCPUs (AMD EPYC, Intel Xeon).", "optB88-vdW single point on a slab, with a search for lower electronic states, 2 runs (96 to 104 atoms): 70 to 98 s each on 16 vCPUs (AMD EPYC).", "RPBE single point on a slab, with a search for lower electronic states, 2 runs (96 to 104 atoms): 52 to 88 s each on 16 vCPUs (AMD EPYC).", "rev-vdW-DF2 force constants of an adsorbate by finite differences in the DFT code, 2 runs (104 atoms): 593 to 642 s each on 16 vCPUs (AMD EPYC)."]}